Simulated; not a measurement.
{"material": "amorphous Hf₀.₉Si₀.₁O₂ on monolayer WSe₂", "family": "amorphous insulators on monolayer channels", "design": {"channel": "WSe2", "host": "Hf", "guest": "Si", "share": 0.1, "nitrogen": 0}, "what": "band alignment of amorphous Hf₀.₉Si₀.₁O₂ and monolayer WSe₂, as the mean of 16 stacks", "method": "A stack is periodic, with one perfect trigonal prismatic sheet of 12 formula units between the two faces of a film of the insulator. The film was melted and quenched alone by the learned potential PET-MAD, with every mass set to 25 u, and four hydrogens on each face, which extra anions balance (two H₂O in an oxide). Restraints kept it within 21 Å, the anions apart, and each hydrogen on an anion near its face. That potential, with D3's dispersion, laid the sheet on the film and set the stack's height. Then r²SCAN+rVV10 relaxed its atoms for up to about eight steps at Γ, and r²SCAN at one other k-point lined up the sheet and the film's middle by the potentials at their atoms. The insulator's edges are medians over 6 cells of the glass alone, which PET-MAD quenched and r²SCAN relaxed. They are from PBE0 with 1/ε∞ of exact exchange, in one snapshot of PET-MAD's zero-point and 300 K vibrations. The sheet is cut from the 2H crystal, as r²SCAN+rVV10 relaxes that. Its edges are the free sheet's in HSE06, each moved as spin–orbit coupling moves r²SCAN's. The code is our DFT code, but for the crystal, the spin–orbit shifts and the glass's ε∞, which are VASP's. The optical permittivity is from r²SCAN in VASP.", "check_against_measurements": {"summary": "This method failed its check, against 20 barriers for holes by photoemission on MoS₂ and WS₂ of one or more layers. A change of insulator was 1.31 eV off (root mean square), where 0.5 was allowed and predicting no change gives 1.28. The values were 1.0 eV off, and the worst, one each of TiO₂ and ZnO, 2.5 eV. Three changes of channel on silica were 0.95 eV off, against 0.57. Six conduction edges by internal photoemission were from 0.4 eV too low to 1.4 eV too high. These figures are from before hydrogen was tethered to the anions in the melt. The channel's gap, which the barrier for electrons subtracts, is unchecked, as are the density, the permittivity and the bonds.", "properties": {}}, "caveats": ["The barriers rest on the dipoles of the film's faces, which the potential and the assumed amount of hydrogen set, and the standard errors leave that out. The potential feels no long-range field, and nothing keeps a film unpolarised. So a stack's barriers are for the film's middle, between faces whose own can differ by 2 eV. An insulator that is grown on a sheet may meet it quite differently, and its screening of the sheet's gap isn't included.", "A stack has a gap if r²SCAN gives it over 0.3 eV at its one k-point. The others are averaged in, and the mean is unsound if they are the majority.", "By our own rule, a cell is partly crystallised if its cations' strongest Bragg peak is over half a perfect crystal's. Glassy ones have 0.15 to 0.4 of it, and some lie between.", "The hybrid's gaps of these glasses can miss those of real films by about 2 eV either way. Silica's is 9.9 eV against a measured 8.9 (Afanas'ev and Stesmans, 2000).", "The quick quench leaves defects in some films, such as molecules of water, or silicon with under four anions."], "percent_of_stacks_with_a_gap": 100.0, "channel_gap_ev": 1.763, "values": {"electron_barrier_ev": 1.733, "hole_barrier_ev": 2.984, "insulator_gap_ev": 6.48, "density_g_cm3": 8.129, "optical_permittivity": 3.819}, "standard_errors_of_sampling": {"electron_barrier_ev": 0.127, "hole_barrier_ev": 0.098, "insulator_gap_ev": 0.126, "density_g_cm3": 0.129, "optical_permittivity": 0.066}, "standard_deviation_between_stacks_ev": 0.302, "with_the_glass_edges_from": {"r2scan": {"electron_barrier_ev": 1.063, "hole_barrier_ev": 1.939}, "hse06": {"electron_barrier_ev": 1.469, "hole_barrier_ev": 2.636}, "dielectric_dependent_pbe0_at_rest": {"electron_barrier_ev": 1.847, "hole_barrier_ev": 3.111}}, "partly_crystallised_but_counted_with_the_rest": {"stacks": "0 of 16", "cells_of_the_glass": "0 of 6"}, "estimate_for_four_sheets": {"how": "No such stack was calculated. Four free sheets' edges are placed by the potentials at their outermost sheet's atoms, in the monolayer's line-up. They are from a 6×6 k-mesh, which can widen the gap by about 0.1 eV.", "electron_barrier_ev": 1.849, "hole_barrier_ev": 3.041, "channel_gap_ev": 1.59}, "definitions": "The barrier for holes is the channel's valence edge less the insulator's, and that for electrons is the insulator's conduction edge less the channel's. By our own rule, the glass's valence edge passes over one filled level for every 20 anions, which in oxides usually puts it 0.2 to 0.7 eV under the highest, and with nitrogen can put it further. Its conduction edge passes over up to as many empty levels that are spread over fewer than ten atoms.", "run_times": ["r²SCAN and HSE06 on the channel in our DFT code, 2 runs (3 to 12 atoms): 24 to 45 s each on 16 vCPUs (AMD EPYC, Intel Xeon).", "melt, quench and vibrations of the glass with PET-MAD, 6 runs (99 atoms): 1,576 to 2,757 s each on 4 vCPUs (AMD EPYC).", "r²SCAN relaxation of the glass in our DFT code, 6 runs (99 atoms): 158 to 299 s each on 16 vCPUs (AMD EPYC, Intel Xeon).", "levels of the glass in our DFT code, once with HSE06 and twice with dielectric-dependent PBE0, 6 runs (99 atoms): 419 to 753 s each on 16 vCPUs (AMD EPYC, Intel Xeon).", "melt and quench of the film with PET-MAD, 16 runs (132 atoms): 830 to 1,833 s each on 4 vCPUs (AMD EPYC, Intel Xeon).", "relaxation of the sheet on the film with PET-MAD and D3, 16 runs (168 atoms): 453 to 750 s each on 4 vCPUs (AMD EPYC).", "r²SCAN+rVV10 relaxation of the stack in our DFT code, 16 runs (168 atoms): 106 to 596 s each on 16 vCPUs (AMD EPYC, Intel Xeon)."]}